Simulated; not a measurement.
{"formula": "HfCuGaGe", "space_group": "P4/nmm", "property": "optical response and colour of a metal", "method": {"name": "r²SCAN", "program": "dft", "known_error": "In our tests on 21 metals, its reflectance near 633 nm missed the measured one by 4 percentage points in the median, but by 19 to 28 in copper, TiN and AuAl₂, and in an earlier test by 38 in VN."}, "notes": ["The spectrum is that of independent particles, without local fields or spin–orbit coupling. The free electrons' damping isn't calculated, but taken as 0.1 eV. The transitions between bands are smeared by 0.1 eV, and their lifetimes, which would smooth peaks and dips, are left out.", "A reflectance is a flat surface's at normal incidence, and the colour is that of its mirror reflection in daylight. They and ε are means over polarisations. The film is free-standing and has that mean ε, and the sunlight is AM1.5G. The sphere is far smaller than the wavelength, and a value for a range is a mean over photon energy. The dip is the lowest clear local minimum from 390 to 750 nm, and its place is only rough.", "r²SCAN puts the filled d bands of Cu too high, so any transitions from them begin too low, in a true metal by some tenths of an eV.", "The lowest plasmon is taken as the first energy at which ε₁ rises through zero with an ε₂ under 2, or under 5 if that zero is sharp. The strongest peak of energy loss can lie far higher. Over 8 eV ε₁ often grazes zero, so the plasmon can be many eV wide, and another zero could have counted. Its energy hasn't been tested against measurement."], "structure": {"origin_choice": 2, "cell": {"a": 3.798, "c": 8.95}, "sites": [["Hf", "2c", 0.25, 0.25, 0.2483], ["Cu", "2a", 0.75, 0.25, 0], ["Ga", "2b", 0.75, 0.25, 0.5], ["Ge", "2c", 0.25, 0.25, 0.8127]], "relaxed_in": "r²SCAN", "starting_structure": "a calculated one from the Alexandria database"}, "values": {"unscreened_plasma_energy_of_free_electrons_eV": 5.62, "least_unscreened_plasma_energy_over_polarisations_eV": 5.26, "polarisation_of_plasmon_and_onset": "none, as they are those of the mean ε", "lowest_plasmon_eV": 17.33, "interband_onset_eV": null, "reflectance_percent": {"450 nm": 45, "550 nm": 43, "633 nm": 54, "650 nm": 55}, "permittivity_at_633_nm": {"ε1": -3.8, "ε2": 14}, "dip_in_reflectance": {"wavelength_nm": 530, "reflectance_percent": 42}, "interband_ε2": {"0.5 eV": 59, "0.75 eV": 48, "1 eV": 26, "1.25 eV": 17, "1.5 eV": 18, "2 eV": 13, "3 eV": 17, "5 eV": 12}, "plasmonic_quality_−ε1/ε2_at_633_nm": 0.27, "colour_CIELAB": {"L*": 73, "a*": 8, "b*": 1, "C*": 8}, "sunlight_absorbed_by_an_opaque_piece_percent": 39, "daylight_through_a_10_nm_film_percent": 34, "width_of_hyperbolic_range_eV": 0.0, "absorption_of_a_small_sphere_in_water_um2_per_um3": {"400 to 700 nm": 16, "700 to 1350 nm": 6.0}, "mean_interband_ε2_from_800_to_2500_nm": 32}, "ground_state": {"method": "r²SCAN", "program": "dft", "energy_above_hull_meV_per_atom": 57, "magnetic_order": "none"}, "notes_on_the_results": {"notes": ["The free electrons' plasma energy is 5.62 eV (5.8 across c and 5.3 along c). The mean ε₁ first rises through zero at 2.18 eV, but with an ε₂ of 12 that is too damped to count as a plasmon. The lowest zero that is sharp, or has little loss, is the plasmon at 17.33 eV.", "Up to 8 eV, the mean ε₂ of the transitions between bands has a local peak of 17 at 3.0 eV. It is already over 1 at 0.3 eV, the lowest energy that is looked at, so no onset is given. A clear window, in which it stays under 1 just above the plasmon, is looked for only where the plasmon lies under 5 eV.", "Between 0.5 and 5 eV, a small sphere of it in water absorbs with its most prominent peak at 2.16 eV, where its cross-section for each volume is 18 μm² per μm³ and ε is −0.88 + 12i for the polarisation that absorbs most. By 5 eV that cross-section has risen further, to 45. The sphere's plasmon needs ε₁ near −3.5 and a small ε₂.", "From 2.98 eV to 4.01 eV, ε₁ is negative for one polarisation and positive for another, and that is the widest of several such stretches. But to count as hyperbolic it has to be larger in size than ε₂ in both, and no such range is 0.05 eV wide. Within that stretch it comes nearest at 3.72 eV, where ε is 3.1 + 15i across c and −2.9 + 11i along c."]}, "run_times": {"this_property": ["r²SCAN single point with independent-particle optics (8 atoms, 486 k-points, 124 bands, k·p interpolation between the k-points): 93 s on 4 vCPUs (AMD EPYC)."]}}